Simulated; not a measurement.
{"formula": "CdIn2O4", "space_group": "Fd-3m", "property": "Seebeck coefficient against doping and temperature", "of": {"carriers": "electrons"}, "method": {"name": "Boltzmann equation at a constant relaxation time, on HSE06's bands with spin–orbit coupling, as our own script fitted them to its levels and r²SCAN's", "program": "The DFT code and BoltzTraP2 26.3.1", "known_error": "In our only tests with gaps over 1 eV in r²SCAN, on three oxides and TiCoSb, whose gaps reach 2.2 eV, it fell short of all 14 measured coefficients, typically by a third."}, "notes": ["BoltzTraP2 interpolated the bands from 80 k-points that symmetry leaves distinct, and misses further points near the edges by about 3 meV.", "Each mass is that of one parabolic band with as many electrons and the same conductivity or Seebeck coefficient.", "While one sign of carrier conducts, the coefficient depends on how the relaxation time changes with energy, and not on its length. The second set of values has scattering in proportion to the density of states, which in doped crystals missed measurements by more, nearly always falling short, and sometimes had the wrong sign.", "The highest power factor is sought among the dopings of 10¹⁷ to 10²¹ per cm³ that give the coefficient the carriers' own sign, and leave the Fermi level within 0.5 eV of the gap.", "Doping only moves the Fermi level in the static crystal's bands, which is crude at 10²¹ per cm³. Phonon drag and polarons are left out, and whether the crystal can be so doped or so heated isn't calculated.", "The remaining notes are on the crystal's structure and ground state.", "The gap of an oxide of Zn, Cd, In or tetravalent Sn in r²SCAN is often half the real one."], "caution": "Some of these results are doubtful; see the notes after them.", "structure": {"origin_choice": 2, "cell": {"a": 9.201}, "sites": [["Cd", "8a", 0.125, 0.125, 0.125], ["In", "16d", 0.5, 0.5, 0.5], ["O", "32e", 0.2631, 0.2631, 0.2631]], "relaxed_in": "r²SCAN", "starting_structure": "a measured one from the Crystallography Open Database"}, "values": {"net_doping_per_cm3": [1e+18, 1e+19, 1e+20, 1e+21], "seebeck_coefficient_microvolt_per_K": {"300 K": [-303, -128, -34, null], "600 K": [-393, -204, -66, null], "900 K": [-447, -254, -95, null]}, "seebeck_coefficient_with_scattering_by_density_of_states_microvolt_per_K": {"300 K": [-255, -92, -18, null], "600 K": [-343, -158, -37, null], "900 K": [-395, -204, -57, null]}, "conductivity_over_relaxation_time_1e18_per_ohm_m_s": {"300 K": [0.12, 1.2, 11, null], "600 K": [0.12, 1.2, 10, null], "900 K": [0.11, 1.1, 10, null]}, "fermi_level_above_the_conduction_band_bottom_eV": {"300 K": [-0.02, 0.06, 0.32, null], "600 K": [-0.1, 0.04, 0.31, null], "900 K": [-0.21, -0.01, 0.3, null]}, "conductivity_mass_in_electron_masses": {"300 K": [0.23, 0.24, 0.27, null], "600 K": [0.24, 0.24, 0.27, null], "900 K": [0.25, 0.25, 0.27, null]}, "seebeck_mass_in_electron_masses": {"300 K": [0.23, 0.23, 0.24, null], "600 K": [0.23, 0.23, 0.24, null], "900 K": [0.23, 0.23, 0.24, null]}, "highest_power_factor_over_relaxation_time_1e10_W_per_m_K2_s": {"300 K": 1.9, "600 K": 5.4, "900 K": 9.8}, "doping_at_that_power_factor_per_cm3": {"300 K": 9e+18, "600 K": 3e+19, "900 K": 5e+19}, "seebeck_coefficient_at_that_power_factor_microvolt_per_K": {"300 K": -133, "600 K": -133, "900 K": -132}, "gap_of_these_bands_eV": 2.53}, "ground_state": {"method": "r²SCAN", "program": "dft", "energy_above_hull_meV_per_atom": 0, "magnetic_order": "none"}, "notes_on_the_results": {"notes": ["The bands are r²SCAN's, corrected by a fit to HSE06's own levels at 34 k-points. Near the edges the fit misses a point that is left out of it by about 2 meV, on average.", "The bands have a gap of 2.53 eV, against a gap of 1.56 eV in r²SCAN with spin–orbit coupling.", "Within 0.3 eV of their bottom, the conduction bands have minima at Γ (one valley).", "A null Seebeck coefficient at one doping is where the Fermi level would lie over 0.5 eV beyond the gap, which wasn't calculated."]}, "run_times": {"this_property": ["r²SCAN+SOC single point with band energies, 4 runs (14 atoms, 4×4×4 k-mesh): from 5 s (bands at 10 k-points) to 24 s (bands at 87 k-points) on 16 vCPUs, summing to 47 s.", "r²SCAN+SOC single point with band energies (14 atoms, 4×4×4 k-mesh, bands at 4 k-points): 24 s on 4 vCPUs (Intel Xeon Platinum 8259CL).", "Gaussian-process model of a hybrid's correction to the bands, 3 runs: 1 to 2 s each on 4 vCPUs (AMD EPYC), summing to 5 s.", "HSE06+SOC single point with band energies, 3 runs (14 atoms, 3×3×3 k-mesh, light settings): from 63 s to 2.6 min (both of those: bands at 9 k-points) on 16 vCPUs, summing to 5.0 min.", "BoltzTraP2, band interpolation and Boltzmann transport (14 atoms, 12 bands, 80 irreducible k-points): 7 s on 4 vCPUs (AMD EPYC).", "BoltzTraP2, band interpolation and search for valleys (14 atoms, 12 bands, 80 irreducible k-points): 4 s on 4 vCPUs (Intel Xeon).", "Together these used 95 vCPU-minutes."]}}